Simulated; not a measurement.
{"subject": "AlN with Bi on 2.78% of the N sites (1.3×10²¹ cm⁻³)", "series": ["Dopants on 2.78% of the N sites of AlN (1.3×10²¹ cm⁻³)", "Bi on N in AlN"], "host": {"name": "AlN", "space_group": "P6_3mc", "conventional_vectors_ang": {"a": [3.107, 0.0, 0.0], "b": [-1.554, 2.691, 0.0], "c": [0.0, 0.0, 4.979]}, "about": "Its lattice was relaxed beforehand in our DFT code, with r²SCAN.", "conduction_edge_at": "Γ", "valence_edge_at": "Γ"}, "cell": {"about": "One neutral dopant in a periodic cell with the undoped lattice, so the dopants form an ordered array, all of them substitutional, with no pairs, clusters or compensating defects. It doesn't show whether so much can be dissolved, or how much of it would be active in a real sample. In particular, one neutral dopant can't form a negative DX centre by taking another's electron.", "formula": "Al36N35Bi", "nearest_dopants_apart_ang": 9.3, "vectors_ang": [[4.661, -8.072, 0.0], [-9.321, 0.0, 0.0], [0.0, 0.0, -9.958]]}, "structure": {"method": "r²SCAN in VASP 6.6.1 (our patched build), on a k-mesh of 3×3×3, through Γ, with our own optimiser. PBEsol first relaxed 6 starts with no symmetry in a cell of 72 atoms: the dopant on its site, with its neighbours moved out or in, with a bond broken in either of two ways, and shaken. r²SCAN then relaxed the lowest few there, each with the symmetry that it nearly had, and the best once more with no symmetry and a bond stretched. A form with less symmetry is taken only if it's lower by about 0.03 eV. In r²SCAN, a dopant whose valence differs from the replaced atom's began with a moment, and unless one is given lost it, or was lower without it. A hybrid's own relaxation, which wasn't run, might trap a carrier that this leaves free.", "site": "N site, beside 4 Al", "point_group": "3m", "keeps_the_site's_symmetry": true, "dopant's_move_ang": 0.21, "bonds_ang": ["Al 2.366", "Al 2.366", "Al 2.366", "Al 2.432"], "the_replaced_atom's_bonds_ang": ["Al 1.888", "Al 1.888", "Al 1.888", "Al 1.900"], "atoms_near_the_dopant_ang": ["Bi 0.000 0.000 0.000", "Al 1.862 -1.075 0.986", "Al -1.862 -1.075 0.986", "Al 0.000 2.150 0.986", "Al 0.000 0.000 -2.432", "N 1.638 -0.946 -2.471", "N -1.638 -0.946 -2.471", "N 0.000 1.891 -2.471", "N -3.182 -0.012 0.214", "N 3.182 -0.012 0.214", "N 1.601 -2.749 0.214", "N -1.601 -2.749 0.214", "N -1.580 2.761 0.214", "N 1.580 2.761 0.214", "Al 0.000 0.000 3.224", "N 1.620 -0.935 2.846", "N -1.620 -0.935 2.846", "N 0.000 1.870 2.846", "Al -3.089 -0.018 -1.700", "Al 3.089 -0.018 -1.700", "Al 1.560 -2.666 -1.700", "Al -1.560 -2.666 -1.700", "Al -1.529 2.684 -1.700", "Al 1.529 2.684 -1.700", "Al 0.000 -3.580 0.786", "Al -3.100 1.790 0.786", "Al 3.100 1.790 0.786"]}, "lattice_strain": {"method": "r²SCAN in VASP 6.6.1 (our patched build): the doped cell's stress, less the undoped cell's and corrected for the plane waves' cutoff and the forces left on its atoms, over the host's stiffness. This is the strain that would free the cell, to first order, averaged over the dopant's orientations. It includes the free carriers' own effect. The bands below are at the undoped lattice, and the gap's further change is the undoped host's under this strain, in r²SCAN.", "known_error": "Against measured lattices, for 17 dopants in Si, Ge, diamond, GaAs, GaSb and two oxides, the median error in the strain over the dopants' density was 0.25 Å³, or 9%, with every sign right, which passed our check. In those oxides, Nb's in SrTiO₃ was 1% too large, and Sn's in In₂O₃ 37% too small. It has no layered host.", "mean_linear_strain_percent": 1.182, "by_axis_percent": {"across c": 1.237, "along c": 1.072}, "linear_strain_over_the_dopants'_density_ang3": 8.86, "gap's_further_change_eV": -0.333}, "bands": {"method": "Each method is a self-consistent run in VASP 6.6.1 (our patched build) on the structure above, with a Gaussian smearing of 0.08 eV and no spin–orbit coupling. Our own script unfolds its orbitals by projecting them on the host's Bloch states. A doped cell's band edge is where most of the weight of the host's edge state has gone, so the dopant's own states may lie in the gap beyond it. Where the dopant splits degenerate states, an edge or valley is the mean of those that fold onto one k-point of the cell. Changes are from the same cell with no dopant, and an edge's own shift is against the mean potential at the cores of the host's atoms beyond the dopant's neighbours. A share on an atom is that of the weight within all the atoms' spheres. Carriers count as free where over half of their orbital (or 35%, if that gives a whole number of them) lies on the host's few states nearest the edge, or nearly all on its nearest dozen, and the edge itself holds some. Two filled orbitals that share one such state evenly count as one. The plane waves reach 430 eV, with the PAW files Al_GW, Bi_d_GW and N_GW. Levels are from the doped cell's valence edge, and their ranges are over the k-points that were run. The dopant's own are the states with over a quarter of their weight on it, within the energies that were looked at.", "known_error": "For 11 isovalent dopants in tetrahedral hosts and In₂O₃, HSE06's change of gap, with the lattice free, always had the measured sign, and a median error of 0.02 eV, or 18% (15 to 34% in the meta-GGAs). It missed our check on the differences between one host's dopants. In our tests on F in ZnO and Al in Si, a cutoff of 620 eV with finer grids moved the meta-GGAs' change of gap, Fermi level and mass by at most 1%. For Al in 54 atoms of Si, a finer k-mesh moved HSE06's by 3%, 1% and under 1%. The array's shape matters. For 147 dopants in two shapes of cell, scaled to one concentration, r²SCAN's change of gap differed by a median of 0.012 eV (28% of it), and for one in ten by over 0.04 eV, or more than its own size.", "HSE06, a screened hybrid": {"k_mesh": "2×2×2, shifted off Γ", "spin": "It was run without spin.", "outcome": "It gives no free carriers.", "undoped_gap_eV": 5.582, "gap_change_eV": 0.044, "conduction_edge": {"shift_eV": -0.122, "weight_kept_percent": 84, "on_the_dopant_percent": 0.9, "split_between": [{"shift_eV": -0.122, "weight_percent": 84}, {"shift_eV": 1.314, "weight_percent": 7}]}, "valence_edge": {"shift_eV": -0.167, "weight_kept_percent": 86, "on_the_dopant_percent": 1.1, "split_between": [{"shift_eV": -0.167, "weight_percent": 86}, {"shift_eV": 1.735, "weight_percent": 7}]}, "gap_between_the_cell's_filled_and_empty_bands_at_the_k_points_run_eV": 3.125, "impurity_bands_in_the_gap": [{"range_at_its_few_k_points_eV": [1.83, 2.5], "on_the_dopant_percent": 46, "on_its_neighbours_percent": 14, "can_hold_electrons": 4}, {"range_at_its_few_k_points_eV": [2.19, 2.5], "on_the_dopant_percent": 45, "on_its_neighbours_percent": 15, "can_hold_electrons": 2}], "dopant's_own_levels": [{"shell": "p", "range_at_its_few_k_points_eV": [1.83, 1.94], "on_the_dopant_percent": 46}, {"shell": "p", "range_at_its_few_k_points_eV": [2.32, 2.5], "on_the_dopant_percent": 45}], "energies_looked_at_eV": [-1.1, 9.1], "notes": ["The cell's own gap is narrower than that between these edges, since other states lie between them.", "Its k-mesh is too coarse to give a wide band's mean level or filling, and may part one such band into several entries."]}, "r²SCAN, a meta-GGA": {"k_mesh": "6×6×6, shifted off Γ", "spin": "It was run without spin.", "outcome": "It gives no free carriers.", "undoped_gap_eV": 4.882, "gap_change_eV": 0.051, "conduction_edge": {"shift_eV": -0.112, "weight_kept_percent": 84, "on_the_dopant_percent": 0.8, "split_between": [{"shift_eV": -0.112, "weight_percent": 84}, {"shift_eV": 1.325, "weight_percent": 7}]}, "valence_edge": {"shift_eV": -0.163, "weight_kept_percent": 85, "on_the_dopant_percent": 1.2, "split_between": [{"shift_eV": -0.163, "weight_percent": 85}, {"shift_eV": 1.556, "weight_percent": 8}]}, "gap_between_the_cell's_filled_and_empty_bands_at_the_k_points_run_eV": 2.598, "impurity_bands_in_the_gap": [{"mean_eV": 1.93, "range_eV": [1.68, 2.33], "filled_percent": 100, "on_the_dopant_percent": 44, "on_its_neighbours_percent": 14, "can_hold_electrons": 6}], "dopant's_own_levels": [{"shell": "p", "lies": "in the gap", "mean_eV": 1.93, "range_eV": [1.68, 2.33], "filled_percent": 100, "on_the_dopant_percent": 44}], "energies_looked_at_eV": [-1.1, 8.4], "notes": ["The cell's own gap is narrower than that between these edges, since other states lie between them."]}, "TASK, a meta-GGA made for band gaps": {"k_mesh": "6×6×6, shifted off Γ", "spin": "It was run without spin.", "outcome": "It gives no free carriers.", "undoped_gap_eV": 5.876, "gap_change_eV": 0.018, "conduction_edge": {"shift_eV": -0.15, "weight_kept_percent": 82, "on_the_dopant_percent": 0.8, "split_between": [{"shift_eV": -0.15, "weight_percent": 82}, {"shift_eV": 1.297, "weight_percent": 9}]}, "valence_edge": {"shift_eV": -0.168, "weight_kept_percent": 85, "on_the_dopant_percent": 1.2, "split_between": [{"shift_eV": -0.168, "weight_percent": 85}, {"shift_eV": 1.65, "weight_percent": 8}]}, "gap_between_the_cell's_filled_and_empty_bands_at_the_k_points_run_eV": 3.43, "impurity_bands_in_the_gap": [{"mean_eV": 2.06, "range_eV": [1.81, 2.46], "filled_percent": 100, "on_the_dopant_percent": 46, "on_its_neighbours_percent": 13, "can_hold_electrons": 6}], "dopant's_own_levels": [{"shell": "p", "lies": "in the gap", "mean_eV": 2.06, "range_eV": [1.81, 2.46], "filled_percent": 100, "on_the_dopant_percent": 46}], "energies_looked_at_eV": [-1.1, 9.4], "notes": ["The cell's own gap is narrower than that between these edges, since other states lie between them."]}, "LAK, a meta-GGA made for gaps and bonding": {"k_mesh": "6×6×6, shifted off Γ", "spin": "It was run without spin.", "outcome": "It gives no free carriers.", "undoped_gap_eV": 5.365, "gap_change_eV": -0.002, "conduction_edge": {"shift_eV": -0.159, "weight_kept_percent": 82, "on_the_dopant_percent": 0.8, "split_between": [{"shift_eV": -0.159, "weight_percent": 82}, {"shift_eV": 1.248, "weight_percent": 9}]}, "valence_edge": {"shift_eV": -0.157, "weight_kept_percent": 86, "on_the_dopant_percent": 1.1, "split_between": [{"shift_eV": -0.157, "weight_percent": 86}, {"shift_eV": 1.69, "weight_percent": 8}]}, "gap_between_the_cell's_filled_and_empty_bands_at_the_k_points_run_eV": 2.902, "impurity_bands_in_the_gap": [{"mean_eV": 2.07, "range_eV": [1.83, 2.46], "filled_percent": 100, "on_the_dopant_percent": 45, "on_its_neighbours_percent": 14, "can_hold_electrons": 6}], "dopant's_own_levels": [{"shell": "p", "lies": "in the gap", "mean_eV": 2.07, "range_eV": [1.83, 2.46], "filled_percent": 100, "on_the_dopant_percent": 45}], "energies_looked_at_eV": [-1.1, 8.9], "notes": ["The cell's own gap is narrower than that between these edges, since other states lie between them."]}, "agreement": "The methods agree on the number of free carriers. At the undoped lattice the gap widens in HSE06, r²SCAN and TASK, and changes by no more than 0.01 eV in LAK."}, "run_times": ["PBEsol relaxation of a doped cell in VASP, 6 runs (72 atoms): 169 to 250 s each on 8 vCPUs (AMD EPYC, Intel Xeon).", "r²SCAN relaxation of a doped cell in VASP (72 atoms): 626 s on 16 vCPUs (AMD EPYC).", "r²SCAN relaxation of a doped cell in VASP (72 atoms): 1,042 s on 32 vCPUs (Intel Xeon).", "r²SCAN stress of the doped cell in VASP (72 atoms): 1,057 s on 32 vCPUs (AMD EPYC).", "r²SCAN stress of the undoped cell in VASP (72 atoms): 501 s on 32 vCPUs (AMD EPYC).", "r²SCAN bands of the doped cell in VASP (72 atoms): 485 s on 32 vCPUs (AMD EPYC).", "r²SCAN bands of the undoped cell in VASP (72 atoms): 429 s on 32 vCPUs (AMD EPYC).", "TASK bands of the doped cell in VASP (72 atoms): 664 s on 32 vCPUs (Intel Xeon).", "TASK bands of the undoped cell in VASP (72 atoms): 455 s on 32 vCPUs (Intel Xeon).", "LAK bands of the doped cell in VASP (72 atoms): 827 s on 32 vCPUs (AMD EPYC).", "LAK bands of the undoped cell in VASP (72 atoms): 453 s on 32 vCPUs (Intel Xeon).", "HSE06 bands of the doped cell in VASP (72 atoms): 2,050 s on 32 vCPUs (Intel Xeon).", "HSE06 bands of the undoped cell in VASP (72 atoms): 1,860 s on 32 vCPUs (AMD EPYC)."]}